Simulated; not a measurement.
{"formula": "Li2Sc2NpS6", "space_group": "C2/m", "property": "refractive index and optical absorption", "method": {"name": "r²SCAN by independent particles, moved to HSE06's gap, without excitons, local fields, phonons or spin–orbit coupling", "program": "dft", "known_error": "We have no test on magnets, and in our tests on 54 other crystals with direct gaps over 1.2 eV, it missed the refractive index measured below the gap by 3% on average."}, "notes": ["In a magnet one shift for all transitions is crude, and those within an ion's own shell, which colour many such crystals, are missing. With Np, spin–orbit coupling could lower the edge by anything from almost nothing to about 1.2 eV, and no value from this spectrum is corrected for that. If p, d or f levels of Np form a band edge, spin–orbit coupling mixes them, which can brighten a weak or forbidden transition, though not one that parity forbids, and can shrink the spread between polarisations. r²SCAN misplaces the f levels of Np, so the transitions from or to them are unreliable.", "Spin–orbit coupling, which is left out, splits a partly filled f shell, and may change the gap and this spectrum markedly.", "The onsets share the error of HSE06's gap. We have no test on such magnets, and in our tests on four magnetic dioxides of actinides HSE06 missed the measured gap by 0.3 eV on average.", "The remaining notes are on the crystal's structure and ground state.", "A partly filled 5f shell has several states in r²SCAN, and a calculation can end in one that is up to 0.1 eV per atom above the lowest, with another gap and another ranking of the magnetic orders.", "The ground state's moments on neptunium are the spins alone, without the orbital moments that spin–orbit coupling brings. The real moments on neptunium, and their order, may be quite different, or they may vanish.", "r²SCAN puts the filled 5f levels of neptunium too high and the empty ones too low, so the real gap may be much wider than r²SCAN's.", "With spin–orbit coupling a gap in r²SCAN is usually too narrow, so it needn't be nearer the real one than the gap without.", "r²SCAN can choose the wrong magnetic order, or give one to a crystal that really has none."], "values": {"refractive_index_at_long_wavelengths": 2.38, "electronic_permittivity": 5.64, "refractive_index_at_589_nm": 2.51, "refractive_index_at_589_nm_by_polarisation": {"perpendicular to the ab plane": 2.34, "along a": 2.58, "along b": 2.59}, "birefringence_at_long_wavelengths": 0.199, "birefringence_at_589_nm": 0.248, "abbe_number": 13, "onset_of_direct_absorption_at_1_per_μm_eV": 2.98, "onset_above_band_gap_eV": 0.18, "onset_of_direct_absorption_at_10_per_μm_eV": 3.6, "direct_absorption_at_589_nm_per_μm": 0, "efficiency_of_an_ideal_solar_cell_0.5_μm_thick_by_direct_absorption_percent": 4.6}, "structure": {"cell": {"a": 6.55, "b": 11.402, "c": 6.499, "beta": 109.77}, "sites": [["Li", "4g", 0, 0.1714, 0], ["Sc", "4h", 0, 0.3342, 0.5], ["Np", "2c", 0, 0, 0.5], ["S", "4i", 0.2598, 0, 0.262], ["S", "8j", 0.2468, 0.1741, 0.7369]], "relaxed_in": "r²SCAN", "starting_structure": "a calculated one from the Alexandria database"}, "ground_state": {"method": "r²SCAN", "program": "dft", "energy_above_hull_meV_per_atom": 36, "magnetic_order": "antiferromagnetic"}, "notes_on_the_results": {"notes": ["Every transition is moved up by 1.42 eV, which makes the least direct gap 2.88 eV, as in HSE06. The band gap in HSE06 is 2.80 eV, and without phonons nothing is absorbed between the two.", "The transition across r²SCAN's least direct gap is forbidden or nearly so: its Kane energy 2|p|²/m is under 0.01 eV. The first transition at that point whose mean Kane energy is 1 eV or more lies 1.86 eV higher.", "Some polarisation reaches 1 per μm at 2.90 eV, and at 3.02 eV all of them do, a spread of 0.12 eV. The first polarisation lies along b and the last at 34° from c, 90° apart.", "Up to 10 eV, the mean ε₂, smoothed by 0.1 eV, has peaks of 8.3 at 5.0 eV, 7.2 at 7.0 eV and 6.8 at 9.6 eV.", "Sunlight (AM1.5G) offers 3.1 mA/cm² above the band gap of 2.80 eV, of which a film 500 nm thick on a mirror, with no reflection at its front, absorbs 2.0 by direct transitions. With only the radiative loss of a perfect absorber with that gap, a film's efficiency would be 4.6%."]}, "run_times": {"this_property": ["HSE06 single point with band energies (22 atoms, 24 k-points, bands at 4 k-points, spin-polarised): 13 min on 16 vCPUs (Intel Xeon).", "HSE06 single point with band energies (22 atoms, 24 k-points, bands at 4 k-points, spin-polarised): 4.9 min on 32 vCPUs (Intel Xeon).", "PBEsol+U single point, 2 runs (22 atoms, 9 k-points, spin-polarised): 14 to 33 s each on 4 vCPUs (Intel Xeon).", "PBEsol+U single point (22 atoms, 9 k-points, spin-polarised): 31 s on 16 vCPUs (Intel Xeon).", "PBEsol+U search for the lowest filling of the orbitals (22 atoms, 9 k-points, spin-polarised, light settings): 2.2 min on 4 vCPUs (Intel Xeon).", "r²SCAN single point with independent-particle optics, 2 runs (22 atoms, 96 k-points, spin-polarised): 65 s (1 k-point for the optics, 76 empty bands) and 21 min (131 empty bands, k·p interpolation between the k-points) on 16 vCPUs (Intel Xeon).", "Together these used 12 vCPU-hours."]}}